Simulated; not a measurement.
{"series": "Hyperfine couplings: oxygen vacancies in amorphous In–Zn oxide (In:Zn = 1:2)", "what_changes": "the site", "about": "These values are gathered from the members' own records, and the series may have further members that aren't given here. A pair of members is compared in the methods that have both. The methods disagree on it if two put it in opposite orders, each by more than any stated margin, and it's otherwise too close to tell if one is within that margin. Signs are counted likewise. A percentage is null where the mean size is within the margin. Agreement between methods doesn't show that they're right.", "quantities": [{"quantity": "the standard deviation of the whole ESR pattern at charge +1, in mT", "methods_and_checks": ["Plane-wave PAW DFT in VASP 6.6.1, with the potentials In_d, Ga_d_GW, Zn, O and H, at 450 eV, in a periodic amorphous cell of about 72 metal atoms, made self-consistent at the one k-point (¼, ¼, ¼). Each run begins with a rough one in PBEsol, which in a charged cell gives a BRMIX warning, as it starts from neutral atoms. Every run is a single point at a structure that r²SCAN relaxed in our DFT code, in a cell that a learned potential had quenched. A defect's structure is a minimum from a search about one site. It needn't be the lowest there, nor its charge the stable one. The cell has one defect for about 100 O, and a uniform background cancels any charge. Its O are matched to the perfect film's by the least movement, which also names any vacant site, and a distance from the defect is from the nearest of that site and its H. r²SCAN and LAK are meta-GGAs, and HSE06 is a screened hybrid. A hyperfine coupling, as ESR or ENDOR sees it, is between the cell's one unpaired electron and a nucleus, with the atoms at rest, scalar relativity and no spin–orbit coupling. It has an isotropic (Fermi contact) part and a dipolar one, and its principal values include both. The core's polarisation is included for O, and left out for the metals. The nuclear g-factors are 5.586 for ¹H, −0.758 for ¹⁷O, 1.231 for ¹¹⁵In, 1.344 for ⁶⁹Ga and 0.350 for ⁶⁷Zn, from PySCF's table. An atom's spin is that within its own sphere, so the atoms' spins add up to less than one, and H's small sphere holds only about 37% of a neutral H atom's. The spread is the share of the atoms over which the spin lies, by the participation ratio of their spins' sizes. The pattern's standard deviation is that in field of all the ESR lines together, resolved splittings included, from the couplings of all the cell's In, Ga and H, taken as those isotopes, over all directions, at a g of 2 and in a much greater field. It isn't one line's width, and where one nucleus gives most of it, ESR may see separate lines. In, Ga and Zn count as bonded to O within 2.65, 2.35 and 2.5 Å, and to H within 2.45, 2.2 and 2.25, and H to O within 1.3. Such a form is almost never the stable one, and many sites have none. Of about 2,100, 99% lay over the mean of the two neighbouring charges in HSE06, and a neutral H atom by 1.7 to 3.2 eV. In eight small radicals in r²SCAN, each element's largest principal values were on average within 3% of those of PySCF with all electrons. In another, whose spin lies in a p orbital of O, r²SCAN's isotropic part there was 50% too large, and HSE06's 4%. At a Zn with spin in its d shell, the core's term that is left out can exceed the isotropic coupling. In six defects' cells in r²SCAN, four k-points moved the largest isotropic coupling by at most 3%, though in three the gap closed, so a larger cell, which wasn't tried, might not hold the electron so. LAK's and HSE06's values are at r²SCAN's structure, and would differ at their own. No second code has repeated a film. Against the largest principal values at ten nuclei, of interstitial Zn in ZnSe, H in CaF₂, muonium in MgO and the radicals ZnH, GaO and InO, HSE06's median miss was 5%, with eight within 30%, which passes our bars of 15% and three quarters. r²SCAN's was 5%, and LAK's 6%. But the only Ga and In among them, in GaO and InO, were 46 and 68% too small in HSE06, 30 and 44% in r²SCAN, and 10 and 12% in LAK. We found no measured coupling of a vacancy, or in a film."], "members": [{"member": "cell 1, site 154", "note": "Its form is shallow in r²SCAN, and may ionise in a larger cell.", "r²SCAN": 153.4, "LAK": 152.1, "HSE06": 173.3}, {"member": "cell 1, site 98", "note": "Its form is shallow in r²SCAN, and may ionise in a larger cell. Its form lies over another that a wider search found at its site.", "r²SCAN": 275.3, "LAK": 281.4, "HSE06": 300.2}, {"member": "cell 1, site 98, from a later search", "note": "Its form is shallow in r²SCAN, and may ionise in a larger cell.", "r²SCAN": 213.6, "LAK": 215.0, "HSE06": 232.3}, {"member": "cell 2, site 138", "note": "Its form is shallow in r²SCAN, and may ionise in a larger cell. Its form relaxes to another structure in HSE06.", "r²SCAN": 367.7, "LAK": 377.9, "HSE06": 406.4}, {"member": "cell 2, site 96", "note": "Its form lies over another that a wider search found at its site.", "r²SCAN": 272.5, "LAK": 287.3, "HSE06": 303.6}, {"member": "cell 3, site 138", "note": "Its form is shallow in r²SCAN, and may ionise in a larger cell.", "r²SCAN": 196.8, "LAK": 199.4, "HSE06": 222.1}, {"member": "cell 3, site 97", "note": "Its form is shallow in r²SCAN, and may ionise in a larger cell.", "r²SCAN": 213.6, "LAK": 220.2, "HSE06": 232.2}, {"member": "cell 4, site 146", "r²SCAN": 210.5, "LAK": 214.5, "HSE06": 247.9}, {"member": "cell 4, site 88", "r²SCAN": 69.7, "LAK": 63.9, "HSE06": 79.4}, {"member": "cell 5, site 127", "note": "Its form is shallow in r²SCAN, and may ionise in a larger cell.", "r²SCAN": 19.2, "LAK": 13.6, "HSE06": 15.3}, {"member": "cell 5, site 74", "note": "Its form is shallow in r²SCAN, and may ionise in a larger cell.", "r²SCAN": 189.3, "LAK": 192.7, "HSE06": 222.3}, {"member": "cell 6, site 117", "note": "Its form is shallow in r²SCAN, and may ionise in a larger cell.", "r²SCAN": 271.8, "LAK": 282.0, "HSE06": 293.3}, {"member": "cell 6, site 130", "note": "Its form is shallow in r²SCAN, and may ionise in a larger cell.", "r²SCAN": 16.0, "LAK": 12.3, "HSE06": 14.1}, {"member": "cell 6, site 135", "note": "Its form lies over another that a wider search found at its site.", "r²SCAN": 66.2, "LAK": 57.7, "HSE06": 75.5}, {"member": "cell 6, site 135, from a later search", "note": "Its form is shallow in r²SCAN, and may ionise in a larger cell.", "r²SCAN": 254.7, "LAK": 254.5, "HSE06": 286.7}, {"member": "cell 7, site 103", "note": "Its form is shallow in r²SCAN, and may ionise in a larger cell.", "r²SCAN": 105.2, "LAK": 97.1, "HSE06": 119.6}, {"member": "cell 7, site 108", "r²SCAN": 177.9, "LAK": 174.3, "HSE06": 202.5}], "agreement": {"margin": 1.0, "all methods": {"on_each_member's_sign": {"agree": 17, "disagree": 0}, "on_each_pair's_order": {"agree": 129, "disagree": 3, "too_close_to_tell": 4}}, "LAK against r²SCAN": {"on_each_member's_sign": {"agree": 17, "disagree": 0}, "on_each_pair's_order": {"agree": 131, "disagree": 1, "too_close_to_tell": 4}, "mean_difference": 1.32, "mean_absolute_difference_as_percent_of_the_mean_size": 3.1, "mean_absolute_difference_in_changes_between_members_as_percent_of_their_mean_size": 7.1}, "HSE06 against r²SCAN": {"on_each_member's_sign": {"agree": 17, "disagree": 0}, "on_each_pair's_order": {"agree": 130, "disagree": 3, "too_close_to_tell": 3}, "mean_difference": 20.8, "mean_absolute_difference_as_percent_of_the_mean_size": 11.9, "mean_absolute_difference_in_changes_between_members_as_percent_of_their_mean_size": 12.6}}}, {"quantity": "¹¹⁵In's isotropic coupling at the metal with the most spin at charge +1, in MHz", "methods_and_checks": ["Plane-wave PAW DFT in VASP 6.6.1, with the potentials In_d, Ga_d_GW, Zn, O and H, at 450 eV, in a periodic amorphous cell of about 72 metal atoms, made self-consistent at the one k-point (¼, ¼, ¼). Each run begins with a rough one in PBEsol, which in a charged cell gives a BRMIX warning, as it starts from neutral atoms. Every run is a single point at a structure that r²SCAN relaxed in our DFT code, in a cell that a learned potential had quenched. A defect's structure is a minimum from a search about one site. It needn't be the lowest there, nor its charge the stable one. The cell has one defect for about 100 O, and a uniform background cancels any charge. Its O are matched to the perfect film's by the least movement, which also names any vacant site, and a distance from the defect is from the nearest of that site and its H. r²SCAN and LAK are meta-GGAs, and HSE06 is a screened hybrid. A hyperfine coupling, as ESR or ENDOR sees it, is between the cell's one unpaired electron and a nucleus, with the atoms at rest, scalar relativity and no spin–orbit coupling. It has an isotropic (Fermi contact) part and a dipolar one, and its principal values include both. The core's polarisation is included for O, and left out for the metals. The nuclear g-factors are 5.586 for ¹H, −0.758 for ¹⁷O, 1.231 for ¹¹⁵In, 1.344 for ⁶⁹Ga and 0.350 for ⁶⁷Zn, from PySCF's table. An atom's spin is that within its own sphere, so the atoms' spins add up to less than one, and H's small sphere holds only about 37% of a neutral H atom's. The spread is the share of the atoms over which the spin lies, by the participation ratio of their spins' sizes. The pattern's standard deviation is that in field of all the ESR lines together, resolved splittings included, from the couplings of all the cell's In, Ga and H, taken as those isotopes, over all directions, at a g of 2 and in a much greater field. It isn't one line's width, and where one nucleus gives most of it, ESR may see separate lines. In, Ga and Zn count as bonded to O within 2.65, 2.35 and 2.5 Å, and to H within 2.45, 2.2 and 2.25, and H to O within 1.3. Such a form is almost never the stable one, and many sites have none. Of about 2,100, 99% lay over the mean of the two neighbouring charges in HSE06, and a neutral H atom by 1.7 to 3.2 eV. In eight small radicals in r²SCAN, each element's largest principal values were on average within 3% of those of PySCF with all electrons. In another, whose spin lies in a p orbital of O, r²SCAN's isotropic part there was 50% too large, and HSE06's 4%. At a Zn with spin in its d shell, the core's term that is left out can exceed the isotropic coupling. In six defects' cells in r²SCAN, four k-points moved the largest isotropic coupling by at most 3%, though in three the gap closed, so a larger cell, which wasn't tried, might not hold the electron so. LAK's and HSE06's values are at r²SCAN's structure, and would differ at their own. No second code has repeated a film. Against the largest principal values at ten nuclei, of interstitial Zn in ZnSe, H in CaF₂, muonium in MgO and the radicals ZnH, GaO and InO, HSE06's median miss was 5%, with eight within 30%, which passes our bars of 15% and three quarters. r²SCAN's was 5%, and LAK's 6%. But the only Ga and In among them, in GaO and InO, were 46 and 68% too small in HSE06, 30 and 44% in r²SCAN, and 10 and 12% in LAK. We found no measured coupling of a vacancy, or in a film."], "members": [{"member": "cell 1, site 154, In 14 (4 O)", "note": "Its form is shallow in r²SCAN, and may ionise in a larger cell.", "r²SCAN": 1160.0, "LAK": 1192.0, "HSE06": 1320.0}, {"member": "cell 1, site 98, In 0 (4 O)", "note": "Its form is shallow in r²SCAN, and may ionise in a larger cell. Its form lies over another that a wider search found at its site.", "r²SCAN": 2586.0, "LAK": 2660.0, "HSE06": 2820.0}, {"member": "cell 1, site 98, from a later search, In 0 (4 O)", "note": "Its form is shallow in r²SCAN, and may ionise in a larger cell.", "r²SCAN": 1855.0, "LAK": 1900.0, "HSE06": 2019.0}, {"member": "cell 2, site 138, In 14 (4 O)", "note": "Its form is shallow in r²SCAN, and may ionise in a larger cell. Its form relaxes to another structure in HSE06.", "r²SCAN": 3582.0, "LAK": 3681.0, "HSE06": 3959.0}, {"member": "cell 2, site 96, In 18 (4 O)", "note": "Its form lies over another that a wider search found at its site.", "r²SCAN": 2653.0, "LAK": 2796.0, "HSE06": 2956.0}, {"member": "cell 3, site 138, In 2 (4 O)", "note": "Its form is shallow in r²SCAN, and may ionise in a larger cell.", "r²SCAN": 1911.0, "LAK": 1938.0, "HSE06": 2159.0}, {"member": "cell 3, site 97, In 13 (4 O)", "note": "Its form is shallow in r²SCAN, and may ionise in a larger cell.", "r²SCAN": 1673.0, "LAK": 1748.0, "HSE06": 1834.0}, {"member": "cell 4, site 146, In 13 (5 O)", "r²SCAN": 2048.0, "LAK": 2087.0, "HSE06": 2412.0}, {"member": "cell 5, site 74, In 5 (4 O)", "note": "Its form is shallow in r²SCAN, and may ionise in a larger cell.", "r²SCAN": 1826.0, "LAK": 1867.0, "HSE06": 2155.0}, {"member": "cell 6, site 117, In 17 (4 O)", "note": "Its form is shallow in r²SCAN, and may ionise in a larger cell.", "r²SCAN": 2645.0, "LAK": 2744.0, "HSE06": 2854.0}, {"member": "cell 6, site 135, from a later search, In 1 (4 O)", "note": "Its form is shallow in r²SCAN, and may ionise in a larger cell.", "r²SCAN": 2479.0, "LAK": 2478.0, "HSE06": 2792.0}, {"member": "cell 7, site 108, In 4 (4 O)", "r²SCAN": 1731.0, "LAK": 1696.0, "HSE06": 1971.0}], "agreement": {"margin": 10.0, "all methods": {"on_each_member's_sign": {"agree": 12, "disagree": 0}, "on_each_pair's_order": {"agree": 62, "disagree": 2, "too_close_to_tell": 2}}, "LAK against r²SCAN": {"on_each_member's_sign": {"agree": 12, "disagree": 0}, "on_each_pair's_order": {"agree": 64, "disagree": 1, "too_close_to_tell": 1}, "mean_difference": 53.2, "mean_absolute_difference_as_percent_of_the_mean_size": 2.7, "mean_absolute_difference_in_changes_between_members_as_percent_of_their_mean_size": 7.7}, "HSE06 against r²SCAN": {"on_each_member's_sign": {"agree": 12, "disagree": 0}, "on_each_pair's_order": {"agree": 63, "disagree": 1, "too_close_to_tell": 2}, "mean_difference": 258.0, "mean_absolute_difference_as_percent_of_the_mean_size": 11.9, "mean_absolute_difference_in_changes_between_members_as_percent_of_their_mean_size": 12.8}}}, {"quantity": "⁶⁷Zn's isotropic coupling at the metal with the most spin at charge +1, in MHz", "methods_and_checks": ["Plane-wave PAW DFT in VASP 6.6.1, with the potentials In_d, Ga_d_GW, Zn, O and H, at 450 eV, in a periodic amorphous cell of about 72 metal atoms, made self-consistent at the one k-point (¼, ¼, ¼). Each run begins with a rough one in PBEsol, which in a charged cell gives a BRMIX warning, as it starts from neutral atoms. Every run is a single point at a structure that r²SCAN relaxed in our DFT code, in a cell that a learned potential had quenched. A defect's structure is a minimum from a search about one site. It needn't be the lowest there, nor its charge the stable one. The cell has one defect for about 100 O, and a uniform background cancels any charge. Its O are matched to the perfect film's by the least movement, which also names any vacant site, and a distance from the defect is from the nearest of that site and its H. r²SCAN and LAK are meta-GGAs, and HSE06 is a screened hybrid. A hyperfine coupling, as ESR or ENDOR sees it, is between the cell's one unpaired electron and a nucleus, with the atoms at rest, scalar relativity and no spin–orbit coupling. It has an isotropic (Fermi contact) part and a dipolar one, and its principal values include both. The core's polarisation is included for O, and left out for the metals. The nuclear g-factors are 5.586 for ¹H, −0.758 for ¹⁷O, 1.231 for ¹¹⁵In, 1.344 for ⁶⁹Ga and 0.350 for ⁶⁷Zn, from PySCF's table. An atom's spin is that within its own sphere, so the atoms' spins add up to less than one, and H's small sphere holds only about 37% of a neutral H atom's. The spread is the share of the atoms over which the spin lies, by the participation ratio of their spins' sizes. The pattern's standard deviation is that in field of all the ESR lines together, resolved splittings included, from the couplings of all the cell's In, Ga and H, taken as those isotopes, over all directions, at a g of 2 and in a much greater field. It isn't one line's width, and where one nucleus gives most of it, ESR may see separate lines. In, Ga and Zn count as bonded to O within 2.65, 2.35 and 2.5 Å, and to H within 2.45, 2.2 and 2.25, and H to O within 1.3. Such a form is almost never the stable one, and many sites have none. Of about 2,100, 99% lay over the mean of the two neighbouring charges in HSE06, and a neutral H atom by 1.7 to 3.2 eV. In eight small radicals in r²SCAN, each element's largest principal values were on average within 3% of those of PySCF with all electrons. In another, whose spin lies in a p orbital of O, r²SCAN's isotropic part there was 50% too large, and HSE06's 4%. At a Zn with spin in its d shell, the core's term that is left out can exceed the isotropic coupling. In six defects' cells in r²SCAN, four k-points moved the largest isotropic coupling by at most 3%, though in three the gap closed, so a larger cell, which wasn't tried, might not hold the electron so. LAK's and HSE06's values are at r²SCAN's structure, and would differ at their own. No second code has repeated a film. Against the largest principal values at ten nuclei, of interstitial Zn in ZnSe, H in CaF₂, muonium in MgO and the radicals ZnH, GaO and InO, HSE06's median miss was 5%, with eight within 30%, which passes our bars of 15% and three quarters. r²SCAN's was 5%, and LAK's 6%. But the only Ga and In among them, in GaO and InO, were 46 and 68% too small in HSE06, 30 and 44% in r²SCAN, and 10 and 12% in LAK. We found no measured coupling of a vacancy, or in a film."], "members": [{"member": "cell 4, site 88, Zn 30 (3 O)", "r²SCAN": 158.0, "LAK": 159.0, "HSE06": 156.0}, {"member": "cell 5, site 127, Zn 28 (3 O)", "note": "Its form is shallow in r²SCAN, and may ionise in a larger cell.", "r²SCAN": 112.0, "LAK": 113.0, "HSE06": 127.0}, {"member": "cell 6, site 130, Zn 63 (3 O)", "note": "Its form is shallow in r²SCAN, and may ionise in a larger cell.", "r²SCAN": 285.0, "LAK": 287.0, "HSE06": 310.0}, {"member": "cell 6, site 135, Zn 44 (3 O)", "note": "Its form lies over another that a wider search found at its site.", "r²SCAN": 102.0, "LAK": 97.0, "HSE06": 113.0}, {"member": "cell 7, site 103, Zn 50 (3 O)", "note": "Its form is shallow in r²SCAN, and may ionise in a larger cell.", "r²SCAN": 209.0, "LAK": 216.0, "HSE06": 213.0}], "agreement": {"margin": 10.0, "all methods": {"on_each_member's_sign": {"agree": 5, "disagree": 0}, "on_each_pair's_order": {"agree": 9, "disagree": 0, "too_close_to_tell": 1}}, "LAK against r²SCAN": {"on_each_member's_sign": {"agree": 5, "disagree": 0}, "on_each_pair's_order": {"agree": 9, "disagree": 0, "too_close_to_tell": 1}, "mean_difference": 1.2, "mean_absolute_difference_as_percent_of_the_mean_size": 1.8, "mean_absolute_difference_in_changes_between_members_as_percent_of_their_mean_size": 5.4}, "HSE06 against r²SCAN": {"on_each_member's_sign": {"agree": 5, "disagree": 0}, "on_each_pair's_order": {"agree": 9, "disagree": 0, "too_close_to_tell": 1}, "mean_difference": 10.6, "mean_absolute_difference_as_percent_of_the_mean_size": 6.6, "mean_absolute_difference_in_changes_between_members_as_percent_of_their_mean_size": 14.0}}}]}